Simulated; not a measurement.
{"formula": "CuMg2InS4", "space_group": "I-42m", "property": "point defect", "of": {"defect": "Sn on In's site"}, "method": {"name": "r²SCAN supercell at one k-point, searched from several starting structures in PBEsol, corrected for its size, and set against HSE06's band edges", "program": "VASP 6.6.1, with our DFT code for the band edges and the permittivity, and pydefect 0.10.1 for the correction"}, "notes": ["Charges from +1 to −1 were calculated, in a supercell of 48 atoms whose images lie 10.5 Å apart. There, at one mean-value k-point, away from Γ, VASP relaxed nine defect structures with PBEsol, and then, with r²SCAN, the best at each charge that the defect held. A relaxation stops, often at its first step in the second functional, once it is predicted to gain under 4 meV more in the first or 8 meV in the second, and that gain is counted. One that runs out of steps may have up to 50 meV left. The size correction (after Kumagai and Oba) uses a static permittivity of 7.9 to 8.0 by axis.", "The remaining notes are on the crystal's structure and ground state.", "r²SCAN puts Cu's and Ag's filled d levels too high, so such a compound's gap is typically 0.6 to 1.1 eV too narrow, and can close."], "caution": "Some of these results are doubtful; see the notes after them.", "values": {"host_band_gap_eV": 2.4, "stable_charges": [1, 0, -1], "transition_levels": [{"charges": "+1/0", "above_valence_band_eV": 1.65, "below_conduction_band_eV": 0.75}, {"charges": "0/-1", "above_valence_band_eV": 2.05, "below_conduction_band_eV": 0.35}], "formation_energy_with_fermi_level_at_valence_band_top_eV": {"+1": -0.76, "0": 0.89, "-1": 2.94}, "formation_energy_with_fermi_level_in_mid_gap_eV": 0.44, "growth_for_these_energies": {"favours_the_defect": "most", "chemical_potentials_from_elements_at_0_K_eV": {"Sn": -0.14, "In": -0.89}, "in_equilibrium_with": ["the phases into which the crystal would decompose, in its place", "solid CuInS₂ from the Materials Project", "solid SnS from the Materials Project", "solid Cu₃SnS₄ from Alexandria"]}, "unpaired_electrons": {"+1": 0, "0": 1, "-1": 0}, "capture_of_a_carrier": {"charge_before": 0, "captures": "hole", "zero_phonon_line_eV": 1.65, "relaxation_energy_eV": 0.54, "mean_phonon_energy_meV": 29, "huang_rhys_factor": 18.4, "classical_barrier_to_nonradiative_capture_eV": 0.58, "emission_peak_if_radiative_eV": 1.12, "emission_width_at_300_K_eV": 0.41}}, "structure": {"cell": {"a": 5.609, "c": 11.159}, "sites": [["Cu", "2a", 0, 0, 0], ["Mg", "4d", 0, 0.5, 0.25], ["In", "2b", 0, 0, 0.5], ["S", "8i", 0.2385, 0.2385, 0.1223]], "relaxed_in": "r²SCAN", "starting_structure": "a calculated one, made by putting other elements into a structure from the Materials Project or the Crystallography Open Database and relaxing it with the learned potential PET-OMat"}, "ground_state": {"method": "r²SCAN", "program": "our DFT code", "energy_above_hull_meV_per_atom": 28, "magnetic_order": "none"}, "notes_on_the_results": {"notes": ["Aligned by the mean electrostatic potential, HSE06's valence-band top lies 0.77 eV below r²SCAN's, and its conduction-band bottom 0.09 eV above r²SCAN's, whose gap is 1.54 eV with the supercell's settings. Unless it is said below, a deep level stays put while those edges move, so its depth changes by that edge's shift.", "At a charge of +1, it has 4 S at 2.44 Å, where In had 4 S at 2.48 Å. At a charge of 0, with one unpaired electron and 82% of the atoms' spin on one Sn and four S, it has 4 S at 2.61 Å, where In had 4 S at 2.48 Å. At a charge of −1, it has 4 S at 2.75 to 2.78 Å, where In had 4 S at 2.48 Å.", "These energies put the crystal 28 meV per atom above its competing phases of other formulas, which is within the functional's error, so it is taken as level with them, which narrows the chemical potentials' range or fixes them.", "At a charge of 0 the defect can capture a hole from the valence-band top, which frees 1.65 eV. The atoms then move, by 2.3 amu^½ Å in mass-weighted distance, and give 0.54 eV to phonons, so the emission peaks at 1.12 eV. Of that relaxation, 0.08 eV is the correction for the cell's size, mostly for the ions' polarisation beyond it. The motion and its forces are only those within the cell. By the forces that set off that motion, the phonons' mean energy is 29 meV, and so the Huang–Rhys factor is 18. That makes the band 0.29 eV wide at half its height in the cold, and 0.41 eV at 300 K. The two states' parabolas cross 0.58 eV up, which is the classical barrier to capture without light. Any error in HSE06's gap passes into these energies. Stiff modes rule the phonons' mean energy, so the Huang–Rhys factor is a lower bound. In our tests in GaN, this method's emission peaks were 0.15 to 0.9 eV too low.", "These further numbers aren't settled. At a charge of 0 the search for a trapped electron found one that is bound by 1.08 eV, but only 25% of it lies on its leading atom. The distortion that traps the electron costs 0.46 eV, so that its light would peak at 0.87 eV.", "With the Fermi level less than 0.76 eV above the valence-band top its energy is below zero, so it would form until it had pushed the Fermi level back.", "Only the nearest neighbours are listed, so longer bonds may be left out. HSE06 often makes so wide a gap too narrow, by a few tenths of an eV or, in the widest, by over 2 eV, so levels may lie further from one edge or both than is given, and one just inside the true gap may be missed. The edges' error also passes into the formation energies of charged states, and of those with a shallow or localised carrier."], "on_the_method": {"known_error": "Twenty donors' levels were 0.15 eV from measured ones on average, but the seven deeper than 0.1 eV were 0.4 off and the worst 1.4; formation energies were 0.5 eV off for Schottky and Frenkel pairs, nearly all in halides, and a like calculation of neutral oxygen vacancies was 0.8 eV off."}}, "run_times": {"this_property": ["Our DFT code, r²SCAN single point (8 atoms, 75 k-points): 8 s on 4 vCPUs (AMD EPYC).", "Our DFT code, HSE06 single point (8 atoms, 75 k-points): 22 s on 16 vCPUs (AMD EPYC).", "Our DFT code, r²SCAN single point with band energies (8 atoms, 5×5×5 k-mesh, bands at 4 k-points): 8 s on 4 vCPUs (AMD EPYC).", "Our DFT code, r²SCAN DFPT Γ-point phonons, permittivity and Born charges with their ground state (8 atoms, 5×5×5 k-mesh, further k-points of its own for the field's response): 29 s on 16 vCPUs (AMD EPYC).", "pydefect, finite-size charge corrections, 15 runs: 2 to 3 s each on 4 vCPUs (Intel Xeon), summing to 35 s.", "Its runs, timed or not, include those on the perfect crystal, and any on an element, but not those behind its hull of competing phases."]}}